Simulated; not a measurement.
{"formula": "CoRh2S4", "space_group": "Fd-3m", "property": "thermal expansion", "method": {"name": "the quasi-harmonic approximation to first order (Grüneisen's relation), by finite displacements in r²SCAN", "program": "The DFT code for the forces and stresses, with our own scripts for the phonons and their sums", "known_error": "In our test of r²SCAN on 31 insulators without moments, mostly simple and all bonded in three dimensions, the mean coefficient near 300 K was typically 9% from the measured one, and nine in ten were within 20%."}, "notes": ["The phonons are frozen waves at 2 special wavevectors, in supercells of up to 28 atoms, with the crystal pulled and pushed by up to 0.8%.", "The modes and the stiffness are kept as at 0 K, so above 300 K a real crystal's coefficient usually rises further than these do.", "The full quasi-harmonic approximation, which lets the crystal soften as it swells and here, as a simplification, takes each frequency as a straight line in the strain, tends to overshoot in insulators.", "The listed modes are at the volume of 0 K, and their Grüneisen parameters are for pressure from all sides. A single mode's is less sure than a group's, above all at a low frequency.", "Left out are defects, melting and other changes of phase, and any anharmonicity beyond the modes' shift with strain.", "The spins are held in their order of 0 K at every temperature, so the change of volume as that order is lost, as in Invar, is left out too, as is their heat capacity.", "A mean coefficient is over the directions, and at one temperature unless a range is named. The bulk moduli are Reuss's bound. Those at 0 and 300 K are the static lattice's at those temperatures' volumes, so they have only the softening that comes from swelling. The modes are grouped by frequency, and their Grüneisen parameters are weighted by heat capacity. Those, the thermal pressures and any compliances are at the volume of 0 K with zero-point motion, and the mean coefficient is the thermal pressure over three times the modulus there.", "The remaining notes are on the crystal's structure and ground state.", "r²SCAN's large moments can open a gap in a chalcogenide or pnictide of Fe, Co or Ni that is really a metal, as FeSe is, though a real gap may also be over twice as wide.", "r²SCAN can choose the wrong magnetic order, or give one to a crystal that really has none."], "structure": {"origin_choice": 2, "cell": {"a": 9.822}, "sites": [["Co", "8a", 0.125, 0.125, 0.125], ["Rh", "16d", 0.5, 0.5, 0.5], ["S", "32e", 0.2589, 0.2589, 0.2589]], "relaxed_in": "r²SCAN", "starting_structure": "a calculated one from the Materials Project"}, "values": {"mean_linear_expansion_at_300_K_1e-6_per_K": 5.7, "mean_linear_expansion_by_temperature_1e-6_per_K": {"100 K": 2.1, "200 K": 4.7, "300 K": 5.7, "400 K": 6.1, "500 K": 6.3, "700 K": 6.5, "1000 K": 6.6, "1300 K": 6.7}, "mean_linear_expansion_from_300_to_1000_K_1e-6_per_K": 6.4, "fully_quasi_harmonic_expansion_at_300_K_1e-6_per_K": 5.8, "mean_gruneisen_parameter_at_300_K": 0.84, "mean_frequency_by_third_of_the_modes_cm-1": {"lowest": 141, "middle": 269, "highest": 344}, "gruneisen_parameter_by_third_of_the_modes": {"lowest": 0.4, "middle": 0.9, "highest": 1.2}, "part_of_mean_expansion_by_third_of_the_modes_1e-6_per_K": {"lowest": 1.0, "middle": 2.1, "highest": 2.6}, "thermal_pressure_at_300_K_MPa_per_K": 1.8, "zero_point_swelling_percent_of_volume": 0.42, "volume_at_300_K_Å3_per_atom": 17.04, "density_at_300_K_g_per_cm3": 5.47, "static_bulk_modulus_GPa": 106, "bulk_modulus_at_0_K_GPa": 104, "bulk_modulus_at_300_K_GPa": 103, "heat_capacity_at_constant_pressure_at_300_K_J_per_K_mol_atoms": 22.0, "specific_heat_at_300_K_J_per_g_K": 0.391, "calculated_wavevectors": [{"at": "L", "percent_of_zone": 50.0, "modes_as_cm-1_and_gruneisen_parameter": [[78, 0.3], [78, 0.3], [106, 0.0], [106, 0.0], [128, -0.1], [136, 0.8], [145, 0.3], [145, 0.3], [159, 1.1], [164, 0.7], [169, 0.1], [169, 0.1], [174, 1.0], [189, 1.2], [189, 1.2], [210, 0.7], [210, 0.7], [243, 0.59], [279, 1.07], [279, 1.07], [285, 0.97], [287, 0.78], [287, 0.78], [293, 1.23], [293, 1.23], [295, 0.78], [316, 0.87], [316, 0.87], [322, 1.28], [323, 1.4], [332, 1.32], [333, 1.12], [333, 1.12], [341, 0.99], [341, 0.99], [343, 1.52], [343, 1.52], [346, 1.11], [357, 1.33], [357, 1.33], [363, 0.89], [380, 1.31]]}, {"at": "X", "percent_of_zone": 50.0, "modes_as_cm-1_and_gruneisen_parameter": [[97, -0.5], [97, -0.5], [106, 0.2], [106, 0.2], [141, 0.4], [141, 0.4], [152, 0.6], [152, 0.6], [162, 0.7], [162, 0.7], [171, 0.13], [171, 0.13], [175, 1.11], [175, 1.11], [190, 1.45], [190, 1.45], [216, 0.3], [216, 0.3], [284, 1.05], [284, 1.05], [288, 1.17], [288, 1.17], [292, 0.8], [292, 0.8], [300, 0.85], [300, 0.85], [303, 1.1], [303, 1.1], [329, 1.08], [329, 1.08], [335, 1.49], [335, 1.49], [336, 0.95], [336, 0.95], [340, 1.14], [340, 1.14], [343, 1.79], [343, 1.79], [354, 1.2], [354, 1.2], [375, 1.15], [375, 1.15]]}]}, "ground_state": {"method": "r²SCAN", "program": "dft", "energy_above_hull_meV_per_atom": 0, "magnetic_order": "antiferromagnetic"}, "notes_on_the_results": {"notes": ["As a check, a set that samples the zone more coarsely (one special wavevector, in a supercell of 28 atoms) gives a mean coefficient of 5.7 × 10⁻⁶/K and a mean Grüneisen parameter of 0.84, both at 300 K. Both sets were chosen by the learned potential PET-OMat, which gives 7.5 × 10⁻⁶/K for the mean coefficient at 300 K, on a structure that the potential relaxed and DFT didn't.", "In the coarser set of wavevectors, the Grüneisen parameters of the groups of modes differ by up to 0.02, and their mean frequencies by up to 2%.", "Modes with a negative Grüneisen parameter cancel 2% of what the rest adds to the mean coefficient. In the coarser set that share is 3%.", "In DFT the crystal has no imaginary mode at the wavevectors that were calculated for these numbers, near the volume that zero-point motion gives it. It is stable throughout the zone in the learned potential PET-OMat, on a structure that the potential relaxed and DFT didn't.", "A separate calculation of its harmonic spectrum, by frozen waves, found no imaginary mode at its own wavevectors."]}, "run_times": {"this_property": ["The learned potential PET-OMat, relaxation, and quasi-harmonic phonons in supercells (14-atom unit cell): 95 s on 4 vCPUs (AMD EPYC).", "r²SCAN single point (14 atoms, 6×6×6 k-mesh, spin-polarised): 67 s on 4 vCPUs (AMD EPYC).", "r²SCAN single point, 7 runs (14 atoms, 6×6×6 k-mesh, spin-polarised): 19 to 41 s each on 4 vCPUs (AMD EPYC), summing to 3.6 min.", "r²SCAN single point, 20 runs (28 atoms, 108 k-points, spin-polarised): 58 s to 2.0 min each on 16 vCPUs, summing to 32 min.", "Together these used 8.9 vCPU-hours."]}}